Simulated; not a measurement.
{"formula": "Cs2LiTiF6", "space_group": "C2/m", "property": "relaxed structure and formation energy", "method": {"name": "r²SCAN+U (U = 1.4 eV on Ti)", "program": "dft", "known_error": "On oxides and halides with a U in our tests, it missed measured formation enthalpies by 0.03 eV per atom and volumes by 1% on average. Its competing phases and elements may have used any of our builds. Put on one zero, their energies agreed within 0.13 meV per atom in nine of ten, but about one magnetic run in fifty ended in another state."}, "notes": ["A learned potential took the relaxation's first steps, and DFT finished it. No distortion of lower symmetry was looked for, except any that an order of spins or orbitals brings, so the crystal may be unstable against one.", "The hull is built from a list of measured and predicted phases of these elements, in the same method. Most of those were relaxed by a learned potential and then loosely by DFT, which in a few left the potential's cell as it was.", "The energies of the metals with a U, and of O₂, F₂ and Cl₂, each have a shift that is fitted to measured formation enthalpies.", "In our tests on fluorides of Cr and Co, the method favoured the metal's higher valence by about 0.2 eV per metal atom, which bears on the energy above the hull.", "A label such as F1 counts that element's sites, in the structure's order.", "The formation energy is relative to bcc Cs, bcc Li, Ti's fitted energy and F₂'s fitted energy.", "Our list of phases has no other structure of this formula, so none was compared.", "In our tests on five chlorides and bromides, the gap in r²SCAN with a U was up to 1.5 eV too narrow. We have tested no fluoride, whose gap may be several eV too narrow.", "r²SCAN+U can choose the wrong magnetic order, or give one to a crystal that really has none.", "A U can give moments to a compound with one d electron that really has none, as it does the metal SrVO₃, and VO₂, whose ions really pair.", "With a U, an order of the d orbitals can distort a crystal far more than it really does."], "caution": "Some of these results are doubtful; see the notes after them.", "values": {"formation_energy_eV_per_atom": -3.356, "energy_above_hull_meV_per_atom": 20, "band_gap_eV": 2.01, "gap_is_direct": true, "least_direct_gap_eV": 2.01, "density_g_per_cm3": 4.11, "volume_Å3_per_atom": 17.54, "magnetic_order": "ferromagnetic", "kind_of_order_is_decided_in_this_method": false, "net_moment_μB_per_formula_unit": 1.0, "dimensions_of_bonding": 3, "is_polar": false, "nearest_neighbours_Å": {"Ti–F": 1.96, "Li–F": 1.98, "Cs–F": 3.15}, "neighbours": {"Cs": "12 F at 3.15 to 3.40 Å [CsF₁₂ anticuboctahedron]", "Li": "6 F (2 at 1.98 and 4 at 2.07 Å) [LiF₆ octahedron, angles 82 to 98°]", "Ti": "6 F (4 at 1.96 and 2 at 2.00 Å) [TiF₆ octahedron, angles 84 to 96°]", "F1": "1 Li at 1.98 Å, 1 Ti at 2.00 Å and 4 Cs (2 at 3.16, 1 at 3.23 and 1 at 3.38 Å)", "F2": "1 Ti at 1.96 Å, 1 Li at 2.07 Å and 4 Cs (2 at 3.15, 1 at 3.22 and 1 at 3.40 Å)"}, "shortest_distances_of_other_pairs_Å": {"Li–Ti": 2.58, "Cs–Li": 3.79, "Cs–Ti": 3.85}, "lowest_mixture_of_other_formulas": [{"formula": "Cs2TiF5", "space_group": "Pmmm", "share_of_atoms": 0.8, "formation_energy_eV_per_atom": -3.424, "structure_is_from": "Alexandria"}, {"formula": "LiF", "space_group": "Fm-3m", "share_of_atoms": 0.2, "formation_energy_eV_per_atom": -3.182, "structure_is_from": "the Materials Project"}], "energy_above_that_mixture_meV_per_atom": 20}, "structure": {"cell": {"a": 10.854, "b": 6.277, "c": 5.151, "beta": 91.26}, "sites": [["Cs", "4i", 0.3312, 0, 0.7818], ["Li", "2a", 0, 0, 0], ["Ti", "2c", 0, 0, 0.5], ["F", "4i", 0.1402, 0, 0.2535], ["F", "8j", 0.0694, 0.2162, 0.7364]], "relaxed_in": "r²SCAN+U (U = 1.4 eV on Ti)", "before_relaxation": {"source": "a calculated one, made by putting other elements into a structure from the Materials Project or the Crystallography Open Database and relaxing it with the learned potential PET-OMat", "space_group": "P-3m1", "cell": {"a": 6.387, "c": 5.253}, "sites": [["Cs", "2d", "1/3", "2/3", 0.2241], ["Li", "1a", 0, 0, 0], ["Ti", "1b", 0, 0, 0.5], ["F", "6i", 0.1398, 0.8602, 0.7403]]}}, "notes_on_the_results": {"notes": ["The lowest orders that were compared lie within 1 meV per magnetic atom of each other, so in this method the crystal would order only below about 10 K, if at all, unless other pairs of spins couple more strongly.", "The crystal's relaxation began in space group P-3m1 with 10 atoms in the primitive cell, and didn't keep that symmetry.", "Through its 6 F, Li shares faces with 2 Ti. Through its 6 F, Ti shares faces with 2 Li. That count leaves out Cs.", "The magnetic order is undecided, since the lowest states are too close to rank with confidence.", "Occupations of the d shells' natural orbitals, out of 1 for each spin, with U = 1.4 eV on Ti: Ti, majority 0.99, 0.20, 0.18, 0.11, 0.10 and minority 0.18, 0.17, 0.10, 0.09, 0.08.", "The electrons with a U may settle in several states, and this is the lowest that a search found in this cell. The orbitals with a U have less symmetry than the starting structure, and the atoms were free to follow.", "The band gap is direct, at the zone-boundary point k = (1, 0, −0.5). Both edges of the gap belong to the majority spin. Here k is in the reciprocal axes of the conventional cell."]}, "run_times": {"relaxation_and_ground_state": ["r²SCAN+U single point, 14 runs: from 7 s (10 atoms, 32 k-points, light settings) to 42 s (10 atoms, 80 k-points, spin-polarised) on 4 vCPUs (Intel Xeon), summing to 4.2 min.", "r²SCAN+U single point, 3 runs (20 atoms, spin-polarised): from 9 s (24 k-points, light settings) to 35 s (108 k-points) on 16 vCPUs (Intel Xeon), summing to 57 s.", "r²SCAN+U search for the lowest filling of the orbitals, 3 runs (10 atoms, 18 k-points, spin-polarised, light settings): 14 to 69 s each on 4 vCPUs (Intel Xeon), summing to 2.4 min.", "r²SCAN+U relaxation (10 atoms, 80 k-points, spin-polarised, 5 steps): 43 s on 4 vCPUs (Intel Xeon).", "r²SCAN+U relaxation, 3 runs (10 atoms, spin-polarised): from 17 s (50 k-points, 7 steps) to 20 s (50 k-points, 10 steps) on 16 vCPUs (Intel Xeon), summing to 56 s.", "r²SCAN+U single point with band energies, 2 runs (10 atoms, 216 k-points, spin-polarised): 18 s (bands at 31 k-points) and 23 s (bands at 106 k-points) on 16 vCPUs.", "Together these used 71 vCPU-minutes."]}}